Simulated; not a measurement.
{"title": "A matched pair for the selective deposition of Mo: MoO₂Cl₂, with AcOH as the inhibitor, on Mo(110) and on SiOCH", "precursor": "MoO₂Cl₂ [dichlorodioxomolybdenum]", "inhibitor": "AcOH [acetic acid]", "co-reactant": "H₂ [hydrogen]", "series": ["Selective deposition: MoO₂Cl₂ [dichlorodioxomolybdenum], after each inhibitor, on two surfaces. The first is bare Mo(110), and the second is methylated amorphous SiO₂ (a model of SiOCH), with 2.8 Si–CH₃ and 1.4 OH per nm²", "Selective deposition: MoO₂Cl₂ [dichlorodioxomolybdenum], after AcOH [acetic acid], on two surfaces. The first is bare Mo(110), and the second is each member in turn"], "method": "Plane-wave PAW DFT, on periodic slabs. Learned potentials quenched any glass and proposed the poses and paths, and r²SCAN+rVV10 refined the lowest, so it gives the structures, bond lengths and charges. The other functionals' energies are single points on those structures, with hybrids only where the slab has a gap. A lower pose or path may exist, and only a few sorts of first reaction were searched. On a layer those were up to three sorts at what is left of the surface, and one attack on the inhibitor.", "known_errors": "Such calculations failed our test of whether they predict a measured selectivity. A kinetic rule, which we fixed beforehand, turned their energies into a call of growth on one surface, on the other, or with no selectivity. It was right for 22 of 50 published cases (44%), where always saying “no selectivity” is right for 25. Of the 25 selective cases it got 6 and had 3 backwards, and it called 9 of the other 25 selective. Where all the functionals agreed it was right for 19 of 38. On 24 further cases it got 11, as does that same guess. This tests the slabs, the energies and that rule together, and says nothing of any one energy's accuracy. The simpler comparisons of rates that are given here weren't tested themselves, and neither they nor the methods' agreement should be read as a forecast of whether or where a film grows. Each surface is one small, ideal patch, which is taken to stay as it is. A rate is that of the most reactive site that was found, however scarce, so a face with few such sites can seem as reactive as one with many. Steps, grain boundaries, dirt, later reactions, the precursor's decomposition in the gas and the growth of nuclei are left out, so a ratio of first steps' rates isn't a film's selectivity. This method's transition states missed our check against measurements: r²SCAN+rVV10 put 18 of 19, mostly of small molecules on silicon and metals, lower against the gas than experiments do, and was off by 0.38 eV on average (76% of their mean size, or 3.7 decades in a rate at 250 °C), and rev-vdW-DF2 by 0.30 eV (59%). A second check judged r²SCAN+rVV10's mean errors by pass marks that we fixed beforehand. Its measurements are mostly of small molecules, and its desorptions mostly of weakly bound ones, near 200 K. The 55 free-energy barriers to desorption from metals were 22% off, mostly too high, which passes, but is no better than guessing one value for all (rev-vdW-DF2 was 30% off, mostly too low, and misses). Without Au and Ag r²SCAN+rVV10's error is 32%, which would miss. The 31 on bare oxides and graphite were 18% off, which passes (rev-vdW-DF2 was 29% off, and misses). The 20 prefactors of desorption were 1.5 decades off, mostly too high, which only just passes, but is no better than guessing one value for all. The 16 free-energy barriers to a first reaction on metals were 26% off, mostly too low, which misses (rev-vdW-DF2 was 26% off, mostly too low, and misses). The 14 free-energy barriers to a layer's decomposition on metals were 51% off, mostly too high, which misses, and is no better than guessing one value for all (rev-vdW-DF2 was 50% off, and misses). The worst was four times too high, in a perfect layer that left its fragments no free site, and 3 more layers gave no value. The 10 chances that a precursor reacts at a collision were 4.2 decades off, too high in 8, which misses, and is no better than guessing one value for all (rev-vdW-DF2 was 4.0 decades off, too high in 8, and misses). About half of those references are our estimates from the dose that saturates a face, whereas the calculation is for its best site. The 12 chances that H₂ or CH₄ reacts at a collision with a metal were 1.6 decades off, too high in 12, which passes (rev-vdW-DF2 was 1.0 decades off, too high in 10, and passes). The 43 full layers' densities were 27% off, which misses. On metals the outcome was right for 42 of 43 molecules that react on heating, and 18 of 27 that leave whole, which misses. Another 5 of its slowest cases hadn't ended. No rate was checked for a precursor of Mo, Ru or Hf, on a native oxide, or for any precursor on a layer. The SiOCH slab may not be in its lowest form. ", "definitions": "Energies are electronic ones, in eV, with no zero-point term. A binding energy, a top and a reaction energy count from the surface and the molecule apart, and are negative where they lie lower. A reaction's top is its highest saddle, or what stands in for one, and its products may lie higher still. Its barrier is that top above the whole molecule's bound state, as it's given. No barrier was searched between that state and the gas or a path's start, so the desorption barrier is taken as the binding's size. A reaction's values are those of the site where its path was followed, and its product may lie lower at another. A table of the fastest reaction's rates takes each method's own fastest at each temperature. But on a layer each reaction's way in from the gas was followed too, and gives the top where it's the harder step. A layer's loss counts from the intact layer, with any co-reactant apart. It's that of one of the better-held molecules, so a weaker one may go sooner, and the last ones later. A method that has no value for it is given r²SCAN+rVV10's in the fates. Those and the uptakes are a freshly dosed layer's, before any co-reactant. A star marks what is bound to the surface, and ·H a molecule or ligand that has taken up a hydrogen.", "rates": {"about": "Rates are by transition-state theory, from each named method's energies on r²SCAN+rVV10's structures, with a value for each temperature. The spread is the range of the methods' logarithms. rev-vdW-DF2 and optB88-vdW are close kin, so their agreement shows little. Gases are ideal, with their translation, rigid rotation, symmetry number and spin. Calculated vibrations are r²SCAN+rVV10's harmonic ones, of the whole molecule and of the surface's light atoms that it engages. A small imaginary one counts as real, and any under 50 cm⁻¹ is raised to that. Vibrations from the clean face are r²SCAN+rVV10's harmonic ones for the same sort of state without the inhibitor, so they leave out any entropy that crowding takes. Estimated vibrations come from a rule of ours, which turns a gas's rigid motions into soft vibrations and is fitted to calculated ones, so their prefactors are only typical ones. On 919 calculated states, most of them outside that fit, it misses the free energy's thermal part by 12% on average (about 13-fold in a rate at 280 °C), and by far more with bulky ligands, so it's shifted to match a like calculated state where there is one. Every site is taken to cover 0.2 nm², to match the calculated one, to ignore its neighbours and to trap each molecule that strikes it while it's empty. Desorption follows from that by detailed balance. “At once” marks a constant over kT/h, about 10¹³ s⁻¹, where this theory fails and no spread is given. A reaction's rate is how fast an unreacted site is converted for good, if that were its only reaction. A product can fall back until its by-product leaves, or until a further step uses it up, which is assumed to take a second. Only the time that a site spends unreacted is counted, so a rate can exceed that step's. A reaction with no barrier, whose product lies below the bound molecule, is taken straight from the gas, with no wait as that molecule, so its rate is an upper limit. A layer's group that leaves as a molecule counts as lost only once it's in the gas. An H atom that splits off an arriving molecule on a metal is assumed not to return. The rate includes the wait for a molecule, so it can't exceed the collisions, and methods that all reach that limit may still differ on the barrier. Tunnelling, other conformers and a weakly bound molecule's free gliding are left out, so the spread isn't the whole error. These are single steps on an ideal face, and not rates of growth.", "celsius": [250, 400, 550], "pressures_Pa": {"precursor": 10, "inhibitor": 100, "co-reactant": 100}}, "surfaces": {"Mo(110)": {"is": "bare Mo(110)", "work_function_eV": {"r²SCAN+rVV10": 4.74}}, "SiOCH": {"is": "methylated amorphous SiO₂ (a model of SiOCH), with 2.8 Si–CH₃ and 1.4 OH per nm²", "note": "This is one patch of 1.5 nm² of one glass, whose sites differ from each other and from other patches'. It has strained small rings, and hollows about 5 Å deep. Its methyls are all on top, where a real low-k film also has them inside, and often pores.", "slab's_band_edges_from_the_vacuum_eV": {"r²SCAN+rVV10": {"highest_filled": -7.73, "lowest_empty": -1.43}, "HSE06-D3(BJ)": {"highest_filled": -8.57, "lowest_empty": -1.24}}}}, "precursor_on_the_clean_surfaces": {"Mo(110)": {"cell": "1.12 nm², 64 atoms before the gas, 3×3 k-points and 540 eV", "doubts": ["Some of these results are doubtful; see the notes after them."], "whole_molecule": {"held_by": "4 bonds between its Mo and the face's Mo, 4 bonds between its O and the face's Mo and 5 bonds between its Cl and the face's Mo", "shortest_distances_Å": {"its Mo to the face's Mo": 2.39, "its O to the face's Mo": 1.91, "its Cl to the face's Mo": 2.51}, "its_most_stretched_bond": "Mo–Cl, by 27%", "bader_charge_of_the_bound_molecule_e": -2.42, "binding_energy_eV": {"r²SCAN+rVV10": -5.06, "rev-vdW-DF2": -4.54, "optB88-vdW": -4.52, "spread": "0.54 eV (11%)"}, "vibrations": "calculated", "desorption": {"log10_prefactor_per_second_at_400_C": 17.6, "log10_rate_constant_per_second": {"r²SCAN+rVV10": [-30.1, -19.5, -12.7], "rev-vdW-DF2": [-25.1, -15.5, -9.5], "optB88-vdW": [-24.9, -15.4, -9.4], "spread": [5.2, 4.1, 3.3]}}}, "fastest_reaction_by_r²SCAN+rVV10_at_400_C": {"equation": "MoO₂Cl₂ → MoO₂Cl* + Cl*", "doubts": ["Some of these results are doubtful; see the notes after them."], "sort": "scission of its Mo–Cl bond", "bader_charge_of_the_gas's_atoms_at_its_end_e": -2.71, "reaction_energy_eV": {"r²SCAN+rVV10": -5.98, "rev-vdW-DF2": -5.35, "optB88-vdW": -5.3, "spread": "0.68 eV (11%)"}, "vibrations": "calculated", "notes_on_the_results": {"doubts": ["No barrier was found on the path to its product, so its rate is an upper limit.", "Its reaction energy is that of a lower form of the product, to which no way was calculated."]}}, "log10_rate_of_the_fastest_reaction_per_site_per_second": {"r²SCAN+rVV10": [4.2, 4.2, 4.1], "rev-vdW-DF2": [4.2, 4.2, 4.1], "optB88-vdW": [4.2, 4.2, 4.1], "spread": [0.0, 0.0, 0.0]}, "other_reactions": [{"equation": "MoO₂Cl₂ → MoOCl* + O* + Cl*, in which further bonds part too", "doubts": ["Some of these results are doubtful; see the notes after them."], "r²SCAN+rVV10": {"top_eV": -5.16, "reaction_energy_eV": -6.15}, "notes_on_the_results": {"doubts": ["Another proposed path, which might be lower, came to nothing in DFT.", "One of its bonds parts where no saddle was located, so its saddle is that of another stage.", "Bonds other than its own changed too, and the energies include that."]}}], "notes_on_the_results": {"doubts": ["The bound molecule has a bond far longer than in the gas (Mo–Cl, by 27%), so it's only loosely called whole.", "The single point of the bound molecule has a force of 0.18 eV/Å, where the run that made its structure had 0.02. That run had no spin, and the single point has moments."]}}, "SiOCH": "It isn't given here."}, "inhibitor_on_the_clean_surfaces": {"Mo(110)": {"cell": "1.12 nm², 64 atoms before the gas, 3×3 k-points and 540 eV", "doubts": ["Some of these results are doubtful; see the notes after them."], "whole_molecule": {"held_by": "1 bond between its C and the face's Mo and 4 bonds between its O and the face's Mo", "shortest_distances_Å": {"its C to the face's Mo": 2.16, "its O to the face's Mo": 2.13}, "its_most_stretched_bond": "C–O, by 20%", "bader_charge_of_the_bound_molecule_e": -1.01, "binding_energy_eV": {"r²SCAN+rVV10": -1.94, "rev-vdW-DF2": -1.69, "optB88-vdW": -1.72, "spread": "0.25 eV (13%)"}, "vibrations": "calculated", "desorption": {"log10_prefactor_per_second_at_400_C": 18.4, "log10_rate_constant_per_second": {"r²SCAN+rVV10": [0.3, 4.4, 6.9], "rev-vdW-DF2": [2.8, 6.3, 8.5], "optB88-vdW": [2.5, 6.1, 8.3], "spread": [2.5, 1.9, 1.6]}}}, "fastest_reaction_by_r²SCAN+rVV10_at_400_C": {"equation": "AcOH → C₂H₃O* + O* + H*, in which further bonds part too", "sort": "scission of its O–H bond", "lengths_at_its_top_Å": {"O–H, parting": 1.26}, "bader_charge_of_the_gas's_atoms_at_its_end_e": -2.68, "barrier_eV": {"r²SCAN+rVV10": 0.53, "rev-vdW-DF2": 0.48, "optB88-vdW": 0.53, "spread": "0.05 eV (9%)"}, "vibrations": "calculated", "log10_prefactor_per_second_at_400_C": 13.2, "notes_on_the_results": {"doubts": ["Bonds other than its own changed too, and the energies include that."]}}, "log10_rate_of_the_fastest_reaction_per_site_per_second": {"r²SCAN+rVV10": [5.5, 5.4, 5.4], "rev-vdW-DF2": [5.5, 5.4, 5.4], "optB88-vdW": [5.5, 5.4, 5.4], "spread": [0.0, 0.0, 0.0]}, "other_reactions": [{"equation": "AcOH → C₂H₃O₂* + H*, by C–H scission", "doubts": ["Some of these results are doubtful; see the notes after them."], "notes_on_the_results": {"doubts": ["Its reaction energy is that of a lower form of the product, to which no way was calculated."]}}], "notes_on_the_results": {"doubts": ["The bound molecule has a bond far longer than in the gas (C–O, by 20%), so it's only loosely called whole."]}}, "SiOCH": {"cell": "1.45 nm², 109 atoms before the gas, 1×1 k-points and 540 eV", "doubts": ["Some of these results are doubtful; see the notes after them."], "whole_molecule": {"held_by": "1 hydrogen bond between its O and the face's H and 1 hydrogen bond between its H and the face's O", "shortest_distances_Å": {"its O to the face's H": 1.76, "its H to the face's O": 1.98}, "bader_charge_of_the_bound_molecule_e": 0.01, "binding_energy_eV": {"r²SCAN+rVV10": -0.85, "rev-vdW-DF2": -0.79, "optB88-vdW": -0.95, "HSE06-D3(BJ)": -0.86, "ωB97M-V": -0.85, "spread": "0.16 eV (19%)"}, "vibrations": "calculated", "desorption": {"log10_prefactor_per_second_at_400_C": 16.9, "log10_rate_constant_per_second": {"r²SCAN+rVV10": [9.9, 11.5, 12.5], "rev-vdW-DF2": [10.5, 11.9, 12.8], "optB88-vdW": [8.9, 10.7, 11.8], "HSE06-D3(BJ)": [9.9, 11.4, 12.4], "ωB97M-V": [9.9, 11.5, 12.5], "spread": [1.6, 1.2, 1.0]}}}, "fastest_reaction_by_r²SCAN+rVV10_at_400_C": {"equation": "OH* + AcOH → OAc* + H₂O", "sort": "condensation of its O–H with the face's O–H group", "lengths_at_its_top_Å": {"O–H, parting": 1.18, "Si–O, parting": 1.8, "H–O, forming": 1.21, "Si–O, forming": 1.83}, "barrier_eV": {"r²SCAN+rVV10": 0.83, "rev-vdW-DF2": 0.84, "optB88-vdW": 0.92, "HSE06-D3(BJ)": 0.91, "ωB97M-V": 0.94, "spread": "0.11 eV (13%)"}, "reaction_energy_with_the_by_product_in_the_gas_eV": {"r²SCAN+rVV10": 0.08, "rev-vdW-DF2": 0.09, "optB88-vdW": 0.02, "HSE06-D3(BJ)": 0.06, "ωB97M-V": 0.04, "spread": "0.07 eV"}, "desorption_barrier_of_the_by_product_eV": {"r²SCAN+rVV10": 0.4, "rev-vdW-DF2": 0.36, "optB88-vdW": 0.4, "HSE06-D3(BJ)": 0.39, "ωB97M-V": 0.37, "spread": "0.04 eV (10%)"}, "vibrations": "calculated", "log10_prefactor_per_second_at_400_C": 11.7}, "log10_rate_of_the_fastest_reaction_per_site_per_second": {"r²SCAN+rVV10": [0.1, 0.0, 0.0], "rev-vdW-DF2": [-0.6, -0.5, -0.4], "optB88-vdW": [0.2, 0.2, 0.1], "HSE06-D3(BJ)": [-0.6, -0.5, -0.4], "ωB97M-V": [-1.0, -0.8, -0.7], "spread": [1.2, 1.0, 0.8]}, "other_reactions": [{"equation": "AcOH → OAc* + H*, by O–H scission, opening one of the face's Si–O bonds", "notes_on_the_results": {"doubts": ["At 400 °C its product mostly falls back."]}}], "notes_on_the_results": {"doubts": ["The search for poses also met a reacted state (AcOH → C₂H₄O₂(CH₃)*, with what it took from the face in brackets) at about -1.0 eV in r²SCAN+rVV10, below the bound molecule and every product on the surface that is given. No path to it is given, so the molecule may be held more firmly than these values and rates suggest."]}}}, "inhibitor_layers": {"Mo(110)": {"form": "a layer of C₂H₃O and O from AcOH, held by C–Mo and O–Mo bonds (AcOH → C₂H₃O* + O* + ½ H₂)", "doubts": ["Some of these results are doubtful; see the notes after them."], "molecules_in_the_cell": 6, "molecules_per_nm2": 3.9, "height_Å": 3.7, "bonds_to_the_face_of_its_largest_fragment": {"C–Mo": {"for_each_molecule": 2.8, "mean_Å": 2.27}, "O–Mo": {"for_each_molecule": 2.7, "mean_Å": 2.21}}, "share_of_the_face_hidden_from_above": 0.85, "widest_opening_from_above_Å": 1.7, "widest_opening_with_one_missing_Å": 2.7, "energy_of_adding_the_first_eV": {"r²SCAN+rVV10": -3.98, "rev-vdW-DF2": -3.7, "optB88-vdW": -3.73, "spread": "0.28 eV (7%)"}, "loss_by_heat": {"equation": "C₂H₃O* → CH₃* + CO*", "doubts": ["An acid's layer on a metal may also decompose by C–O or C–H scission, which wasn't searched, and so may go far sooner than this.", "Some of these results are doubtful; see the notes after them."], "vibrations": "calculated and estimated", "notes_on_the_results": {"doubts": ["By r²SCAN+rVV10 at 400 °C its product mostly falls back, so its rate of crossing is an upper limit on its decomposing by this path.", "In C₂H₃O* → CH₃* + CO* nothing was followed to the gas. Its products lie where the path ended, which may be far above their lowest places. So the molecule may decompose nearly as fast as it crosses that top."]}}, "loss_by_H₂": {"equation": "C₂H₃O* + H₂ → C₂H₄O + H*", "doubts": ["Some of these results are doubtful; see the notes after them."], "vibrations": "calculated", "notes_on_the_results": {"doubts": ["The layer is crowded, in that its weakest molecule gains 1.1 eV less than a lone one in r²SCAN+rVV10. Any one molecule's loss can relieve that, so a fast loss may only thin the layer."]}}, "notes_on_the_results": {"doubts": ["A lone molecule's first product reacted further as DFT relaxed it, and the layer is of what it became. In a crowded layer that might not happen."]}}, "SiOCH": {"form": "a layer of C₂H₃O₂ from AcOH, held by O–Si bonds, in place of some of the face's OH (AcOH + OH* → C₂H₃O₂* + H₂O)", "doubts": ["Some of these results are doubtful; see the notes after them."], "molecules_in_the_cell": 1, "molecules_per_nm2": 0.7, "height_Å": 2.2, "bonds_to_the_face": {"O–Si": {"for_each_molecule": 1.0, "mean_Å": 1.66}}, "share_of_the_face_hidden_from_above": 0.12, "widest_opening_from_above_Å": 12.2, "face's_protons_left_in_the_cell": {"O–H": 1}, "energy_of_adding_the_first_eV": {"r²SCAN+rVV10": 0.01, "rev-vdW-DF2": 0.06, "optB88-vdW": -0.03, "HSE06-D3(BJ)": 0.01, "ωB97M-V": -0.04, "spread": "0.10 eV"}, "loss_by_H₂": {"equation": "C₂H₃O₂* + H₂ → AcOH + H*", "vibrations": "calculated"}, "notes_on_the_results": {"doubts": ["The layer that we call full hides 12% of the face, not counting the face's own groups, and has an opening 12.2 Å wide. Molecules in another form might fill that."]}}}, "precursor_on_a_full_layer": {"Mo(110)": {"note": "These take the layer as given, though r²SCAN+rVV10 doesn't show it to stay at 250 or 400 or 550 °C.", "cell": "1.54 nm², with 130 atoms in the slab and its layer, 2×2 k-points and a cutoff of 540 eV", "whole_molecule": {"held_by": "bonding of its Mo to the face's Mo, bonding of its O to the face's Mo and bonding of its Mo to an inhibitor's O", "shortest_distances_Å": {"its O to the face's Mo": 2.07, "its Mo to the face's Mo": 2.7}, "height_of_its_Mo_above_the_undisturbed_layer's_highest_heavy_atom_Å": -0.4, "bader_charge_of_the_bound_molecule_e": -0.82, "binding_energy_eV": {"r²SCAN+rVV10": -2.13, "rev-vdW-DF2": -1.71, "optB88-vdW": -1.89, "spread": "0.42 eV (20%)"}, "vibrations": "estimated", "desorption": {"log10_prefactor_per_second_at_400_C": 18.2, "log10_rate_constant_per_second": {"r²SCAN+rVV10": [-1.3, 3.0, 5.8], "rev-vdW-DF2": [2.8, 6.3, 8.4], "optB88-vdW": [1.0, 4.9, 7.3], "spread": [4.1, 3.3, 2.6]}}}, "fastest_reaction_by_r²SCAN+rVV10_at_400_C": {"equation": "MoO₂Cl₂ → MoOCl₂* + O*", "doubts": ["Some of these results are doubtful; see the notes after them."], "sort": "scission of its Mo–O bond", "lengths_at_its_top_Å": {"Mo–O, parting": 3.12}, "barrier_eV": {"r²SCAN+rVV10": 0.09, "rev-vdW-DF2": 0.11, "optB88-vdW": 0.07, "spread": "0.04 eV"}, "top_eV": {"r²SCAN+rVV10": -2.05, "rev-vdW-DF2": -1.59, "optB88-vdW": -1.82, "spread": "0.46 eV (22%)"}, "reaction_energy_eV": {"r²SCAN+rVV10": -2.68, "rev-vdW-DF2": -2.15, "optB88-vdW": -2.37, "spread": "0.53 eV (20%)"}, "vibrations": "estimated", "log10_prefactor_per_second_at_400_C": 13.2, "notes_on_the_results": {"doubts": ["The single point of the reaction's top lies 0.25 eV below the run that made its structure, so the two are probably in different electronic states."]}}, "log10_rate_of_the_fastest_reaction_per_site_per_second": {"r²SCAN+rVV10": [4.2, 3.8, 1.7], "rev-vdW-DF2": [3.9, 1.2, -1.6], "optB88-vdW": [4.1, 2.8, -0.2], "spread": [0.3, 2.6, 3.3]}, "other_reactions": [{"equation": "MoO₂Cl₂ → MoO₂Cl* + Cl*", "doubts": ["Some of these results are doubtful; see the notes after them."], "r²SCAN+rVV10": {"reaction_energy_eV": -1.71}, "notes_on_the_results": {"doubts": ["No barrier was found.", "At 400 °C its product mostly falls back.", "That nothing hinders its way from the gas is the learned potential's finding alone.", "Its product is a lower form that another search met, perhaps at another place, and no path to that form was searched."]}}, {"equation": "[O]* + MoO₂Cl₂ → Cl* + [O]MoO₂Cl*, where the inhibitor's group is in square brackets", "doubts": ["What leaves is a radical, with one unpaired electron.", "Some of these results are doubtful; see the notes after them."], "r²SCAN+rVV10": {"top_eV": -0.8, "reaction_energy_eV": -1.59}, "notes_on_the_results": {"doubts": ["At 400 °C its product mostly falls back.", "Its saddle wasn't followed down to the reactants and the products.", "The surface without what leaves was built afresh from the undisturbed layer, which gave a lower form than the search's own. No path to that form was searched."]}}, {"equation": "MoO₂Cl₂ → its products* (Mo–Cl parted)", "doubts": ["Some of these results are doubtful; see the notes after them."], "r²SCAN+rVV10": {"reaction_energy_eV": -1.71}, "notes_on_the_results": {"doubts": ["No barrier was found.", "At 400 °C its product mostly falls back.", "That nothing hinders its way from the gas is the learned potential's finding alone."]}}]}, "SiOCH": {"cell": "1.45 nm², with 114 atoms in the slab and its layer, 1×1 k-points and a cutoff of 540 eV", "whole_molecule": {"held_by": "no bond or hydrogen bond, going by distances", "shortest_distances_Å": {"its Mo to the face's O": 2.77}, "height_of_its_Mo_above_the_undisturbed_layer's_highest_heavy_atom_Å": 0.3, "bader_charge_of_the_bound_molecule_e": -0.01, "binding_energy_eV": {"r²SCAN+rVV10": -0.57, "rev-vdW-DF2": -0.43, "optB88-vdW": -0.62, "HSE06-D3(BJ)": -0.65, "ωB97M-V": -0.6, "spread": "0.22 eV (39%)"}, "vibrations": "estimated", "desorption": {"log10_rate_constant_per_second": {"r²SCAN+rVV10": [12.3, "at once", "at once"], "rev-vdW-DF2": ["at once", "at once", "at once"], "optB88-vdW": [11.8, 12.9, "at once"], "HSE06-D3(BJ)": [11.5, 12.7, "at once"], "ωB97M-V": [12.0, 13.0, "at once"]}}}, "fastest_reaction_by_r²SCAN+rVV10_at_400_C": {"equation": "O–H* + MoO₂Cl₂ → O–MoO₂Cl* + HCl", "sort": "exchange of its Cl with the face's O–H", "lengths_at_its_top_Å": {"O–H, parting": 1.32, "H–Cl, forming": 1.46, "Mo–O, forming": 2.01}, "barrier_eV": {"r²SCAN+rVV10": 1.23, "rev-vdW-DF2": 1.16, "optB88-vdW": 1.14, "HSE06-D3(BJ)": 1.19, "ωB97M-V": 1.32, "spread": "0.18 eV (15%)"}, "top_eV": {"r²SCAN+rVV10": 0.66, "rev-vdW-DF2": 0.73, "optB88-vdW": 0.52, "HSE06-D3(BJ)": 0.54, "ωB97M-V": 0.72, "spread": "0.21 eV (32%)"}, "reaction_energy_with_the_by_product_in_the_gas_eV": {"r²SCAN+rVV10": 0.4, "rev-vdW-DF2": 0.42, "optB88-vdW": 0.23, "HSE06-D3(BJ)": 0.2, "ωB97M-V": 0.29, "spread": "0.22 eV (55%)"}, "desorption_barrier_of_the_by_product_eV": {"r²SCAN+rVV10": 0.29, "rev-vdW-DF2": 0.26, "optB88-vdW": 0.3, "HSE06-D3(BJ)": 0.29, "ωB97M-V": 0.24, "spread": "0.06 eV (21%)"}, "vibrations": "calculated and estimated", "log10_prefactor_per_second_at_400_C": 12.5}, "log10_rate_of_the_fastest_reaction_per_site_per_second": {"r²SCAN+rVV10": [-6.1, -4.8, -3.9], "rev-vdW-DF2": [-6.8, -5.3, -4.3], "optB88-vdW": [-4.7, -3.7, -3.0], "HSE06-D3(BJ)": [-5.0, -3.9, -3.1], "ωB97M-V": [-6.7, -5.2, -4.2], "spread": [2.1, 1.6, 1.3]}, "other_reactions": [{"equation": "[C₂H₃O₂]* + MoO₂Cl₂ → Cl* + [C₂H₃O₂]MoO₂Cl, where the inhibitor's group is in square brackets", "doubts": ["Some of these results are doubtful; see the notes after them."], "r²SCAN+rVV10": {"top_eV": 0.85, "reaction_energy_with_the_by_product_in_the_gas_eV": 0.27}, "notes_on_the_results": {"doubts": ["Its saddle is so flat that the precursor's and the reacting atoms' vibrations show no unstable mode, so it may be only a shoulder.", "Other bonds changed too, or an inhibitor was pushed up, and the energies include that."]}}]}}, "precursor_on_a_layer_with_one_molecule_missing": {"Mo(110)": {"note": "These take the layer as given, though r²SCAN+rVV10 doesn't show it to stay at 250 or 400 or 550 °C.", "cell": "1.54 nm², with 123 atoms in the slab and its layer, 2×2 k-points and a cutoff of 540 eV", "not_searched": ["No further reaction was searched, since in the learned potential the precursor reacts freely with the face itself."], "whole_molecule": {"held_by": "bonding of its Mo to the face's Mo, bonding of its O to the face's Mo and bonding of its Cl to the face's Mo", "shortest_distances_Å": {"its O to the face's Mo": 2.14, "its Mo to the face's Mo": 2.8}, "height_of_its_Mo_above_the_undisturbed_layer's_highest_heavy_atom_Å": -0.6, "bader_charge_of_the_bound_molecule_e": -1.23, "binding_energy_eV": {"r²SCAN+rVV10": -2.67, "rev-vdW-DF2": -2.25, "optB88-vdW": -2.3, "spread": "0.42 eV (16%)"}, "vibrations": "estimated", "desorption": {"log10_prefactor_per_second_at_400_C": 18.2, "log10_rate_constant_per_second": {"r²SCAN+rVV10": [-6.5, -1.0, 2.5], "rev-vdW-DF2": [-2.5, 2.2, 5.1], "optB88-vdW": [-2.9, 1.8, 4.8], "spread": [4.0, 3.2, 2.6]}}}, "fastest_reaction_by_r²SCAN+rVV10_at_400_C": {"equation": "MoO₂Cl₂ → its products* (Mo–O parted)", "doubts": ["Some of these results are doubtful; see the notes after them."], "sort": "the reaction of a pose as DFT relaxed it", "reaction_energy_eV": {"r²SCAN+rVV10": -3.03, "rev-vdW-DF2": -2.57, "optB88-vdW": -2.63, "spread": "0.46 eV (15%)"}, "vibrations": "estimated", "notes_on_the_results": {"doubts": ["No barrier was found on the path to its product, so its rate is an upper limit.", "That nothing hinders its way from the gas is the learned potential's finding alone."]}}, "log10_rate_of_the_fastest_reaction_per_site_per_second": {"r²SCAN+rVV10": [4.2, 4.2, 3.6], "rev-vdW-DF2": [4.2, 4.0, 2.6], "optB88-vdW": [4.2, 4.1, 3.0], "spread": [0.0, 0.2, 1.0]}, "other_reactions": [{"equation": "MoO₂Cl₂ → MoO₂Cl* + Cl*", "r²SCAN+rVV10": {"top_eV": -2.52, "reaction_energy_eV": -3.21}}]}, "SiOCH": "The cell holds one molecule, so this is the clean surface."}, "run_times": {"about": "Measured hours of all the calculations that this pair draws on, most of which other records share. A card is a GPU.", "programs": ["dft", "dft", "PET-MAD-S 1.6.0", "simple-dftd3 1.7"], "r²SCAN+rVV10": {"core_hours": 1011.62}, "rev-vdW-DF2": {"core_hours": 153.26}, "optB88-vdW": {"core_hours": 142.99}, "HSE06-D3(BJ)": {"core_hours": 0.4, "card_hours": 0.13}, "ωB97M-V": {"core_hours": 1.2, "card_hours": 0.25}, "searches, and other runs": {"core_hours": 388.13, "card_hours": 0.17}}}